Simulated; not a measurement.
{"title": "Selective deposition: a molecule's loss from a full layer of tBuCOOH [pivalic acid] on bare Ru(0001), by H₂ [hydrogen]", "notation": "A star marks what is bound to the surface. Where an atom or a bond is called the face's, it may be the layer's.", "scope": "Only a few sorts of loss were searched, and “the by-product” is whatever leaves the layer. The co-reactant has to react within the layer. Any that splits elsewhere on the metal and diffuses in is left out. No other isomer of what leaves was searched.", "series": [{"series": "Selective deposition: a molecule's loss from a layer of tBuCOOH [pivalic acid] on each surface, by H₂ [hydrogen]", "what_changes": "the surface"}, {"series": "Selective deposition: a molecule's loss from a layer of each inhibitor on bare Ru(0001), by H₂ [hydrogen]", "what_changes": "the inhibitor"}, {"series": "Selective deposition: a molecule's loss from a layer of tBuCOOH [pivalic acid] on bare Ru(0001), by each co-reactant", "what_changes": "the co-reactant"}], "method": {"slab": "The slab was cut from the bulk crystal, with 4 atomic layers. The lowest 2 are held at the bulk's places. Its pattern was then repeated in a wider cell. It carries a layer of C₅H₉O₂ from tBuCOOH, held by O–Ru bonds (tBuCOOH → C₅H₉O₂* + ½ H₂), with 6 in the cell, or 3.8 per nm². Learned potentials proposed that packing, and it's full by our own criterion. For each sort of loss up to three molecules were tried, from the half that the potential finds better held (or the nearest pairs, for a disulfide), and the easiest is given. A weaker one may go sooner, and the last ones later. For this record DFT relaxed all but the 50 held atoms of the slab's 196 (Ru₁₀₀C₃₀H₅₄O₁₂), in a periodic cell of 13.49 by 13.49 Å at 120° (1.57 nm²) that is 27.5 Å high.", "dft": "Plane-wave PAW DFT, with a cutoff of 540 eV (around which the plane waves fade out), a 2×2 mesh of k-points shifted from Γ by 0.5 and 0.5 of a step, Gaussian smearing of 0.2 eV and a dipole correction. Each gas is one molecule in a box, at the same cutoff. Structures were converged on r²SCAN+rVV10's own forces, to 0.03 eV/Å unless a doubt says otherwise, by our optimiser, in which a learned potential only chooses the next point. Each energy is then a single point with a search for lower electronic states, magnetic ones included. The values in optB88-vdW, rev-vdW-DF2 and RPBE are such single points on r²SCAN+rVV10's structures, and not those methods' own minima or saddles. RPBE has no dispersion term, so can put a state that dispersion binds, as it does a large adsorbed molecule, far too high.", "search_for_poses": "The bound state is the lowest unreacted one that the searches for reactions met, so only places near the reacting sites were tried.", "search_for_reactions": "The sorts of reaction were chosen by rule, from the molecule's groups and the face's sites. Each was searched with the potential PET-MAD (PET-MAD-S 1.6, learned from r²SCAN without spin), with D3(BJ) added, from many docked starts at a few sites of each kind, by climbing from half-made bonds and by driving them. DFT followed the likeliest paths of the likeliest sorts, going by their tops and by how firmly their products are held. A product is its own path's, and a lower one may lie at another site. A saddle has a negative curvature in DFT, and was followed down on both sides. No barrier was searched for between the gas, the bound state and a path's own start. A lower path, or another reaction altogether, may exist.", "warnings": "The optimiser's points go through the program's interface for dynamics, which can warn of a trajectory's energy whenever the search jumps to an unrelated structure. A real change of electronic state at a given structure shows against its single point, and is then listed as a doubt.", "states": "All of these are r²SCAN+rVV10's, unless a key names another method. An atom's number is its place in the cell, and a bonded neighbour is any atom within about 1.3 times the sum of the covalent radii, which at a saddle can be a mere contact. Energies count from the surface before the step, with any arriving gas far away. An imaginary wavenumber is from DFT's curvature along a direction that the optimiser's model gave, so its size is a lower limit. Where a molecule has no bound empty level, its LUMO is a state of its box. A d band's centre is taken from 10 eV below the Fermi level to 5 eV above. The dipole is the whole cell's, and is positive where its positive end is on top. Lists of vibrations hold the other atoms still, and so can give a smaller imaginary one. Positions are those of the molecule and the atoms that hold it, with the vacuum along +z."}, "known_errors": ["This method's transition states missed our check against measurements: r²SCAN+rVV10 put 18 of 19, mostly of small molecules on silicon and metals, lower against the gas than experiments do, and was off by 0.38 eV on average (76% of their mean size, or 3.7 decades in a rate at 250 °C), and rev-vdW-DF2 by 0.30 eV (59%). A second check judged r²SCAN+rVV10's mean errors by pass marks that we fixed beforehand. Its measurements are mostly of small molecules, and its desorptions mostly of weakly bound ones, near 200 K. The 55 free-energy barriers to desorption from metals were 22% off, mostly too high, which passes, but is no better than guessing one value for all (rev-vdW-DF2 was 30% off, mostly too low, and misses). Without Au and Ag r²SCAN+rVV10's error is 32%, which would miss. The 31 on bare oxides and graphite were 18% off, which passes (rev-vdW-DF2 was 29% off, and misses). The 20 prefactors of desorption were 1.5 decades off, mostly too high, which only just passes, but is no better than guessing one value for all. The 16 free-energy barriers to a first reaction on metals were 26% off, mostly too low, which misses (rev-vdW-DF2 was 26% off, mostly too low, and misses). The 14 free-energy barriers to a layer's decomposition on metals were 51% off, mostly too high, which misses, and is no better than guessing one value for all (rev-vdW-DF2 was 50% off, and misses). The worst was four times too high, in a perfect layer that left its fragments no free site, and 3 more layers gave no value. The 10 chances that a precursor reacts at a collision were 4.2 decades off, too high in 8, which misses, and is no better than guessing one value for all (rev-vdW-DF2 was 4.0 decades off, too high in 8, and misses). About half of those references are our estimates from the dose that saturates a face, whereas the calculation is for its best site. The 12 chances that H₂ or CH₄ reacts at a collision with a metal were 1.6 decades off, too high in 12, which passes (rev-vdW-DF2 was 1.0 decades off, too high in 10, and passes). The 43 full layers' densities were 27% off, which misses. On metals the outcome was right for 42 of 43 molecules that react on heating, and 18 of 27 that leave whole, which misses. Another 5 of its slowest cases hadn't ended. No rate was checked for a precursor of Mo, Ru or Hf, on a native oxide, or for any precursor on a layer.", "Outside the rates, energies are electronic ones, extrapolated to no smearing, with no zero-point, thermal or entropy terms and no spin–orbit coupling. They hold for this slab and coverage, and the slab's size wasn't varied for this case.", "The layer is one small, perfect patch, and its neighbours' rearranging adds noise to every energy. A molecule beside a gap, a step or an earlier loss may go much sooner. One that has made further bonds to the face or to its neighbours, which this layer leaves out, may go much later.", "These are calculated steps on ideal slabs, and no forecast of whether or where a film grows, even where the methods agree. A rule that we built on such steps called 22 of 50 published cases of selective deposition rightly (44%), where always saying “no selectivity” gets 25."], "doubts": ["Some of these results are doubtful; see the notes after them."], "binding": {"value": {"quantity": "adsorption energy, which is negative where it binds. With its sign turned it's the barrier to desorption, if none lies in the way of adsorption", "eV": {"r²SCAN+rVV10": -0.64, "optB88-vdW": -0.41, "rev-vdW-DF2": -0.48, "RPBE": -0.14}, "agreement": "The slab's 3 methods with dispersion agree on the sign, and span 0.23 eV, or 36% of r²SCAN+rVV10's value. RPBE, without dispersion, has the same sign as r²SCAN+rVV10."}, "held_by": "2 bonds between its H and the face's Ru", "shortest_distances_Å": {"its H to the face's Ru": 1.73}, "its_most_stretched_bond": "H–H, by 20%", "states": {"the surface alone": {"bonded_neighbours_Å": {"Ru85": "9 Ru at 2.53 to 2.77"}, "bader_charges_e": {"Ru85": -0.02}, "work_function_eV": 3.74, "d_band_centres_from_the_fermi_level_eV": {"Ru85": -1.7}, "dipole_e_Å": 1.2}, "the free molecule": {"bonded_neighbours_Å": {"H197": "H198 0.74", "H198": "H197 0.74"}, "bader_charges_e": {"H197": 0.0, "H198": 0.0}, "homo_lumo_gap_eV": {"r²SCAN+rVV10": 10.91}}, "the bound molecule": {"bonded_neighbours_Å": {"Ru85": "H197 1.73, H198 1.74, 9 Ru at 2.61 to 2.79", "H197": "H198 0.89, Ru85 1.73", "H198": "H197 0.89, Ru85 1.74"}, "bader_charges_e": {"Ru85": 0.01, "H197": 0.0, "H198": -0.02, "sum over the atoms from the gas": -0.03}, "work_function_eV": 3.69, "dipole_e_Å": 1.24}}, "vibrations": {"method": "r²SCAN+rVV10, harmonic, with imaginary wavenumbers written as negative", "moving_atoms": "H2", "zero_point_energy_less_the_reactants_eV": 0.11, "wavenumbers_per_cm": [2523, 1753, 907, 395, 325, 232]}, "positions_Å": "Ru85 13.53 3.16 12.36; H197 13.68 2.73 14.03; H198 13.38 3.57 14.04"}, "reactions": [{"sort": "the group's replacement by the co-reactant", "equation": "C₅H₉O₂* + H₂ → tBuCOOH + H*", "reacting_bonds": {"where_the_path's_search_began": "at a Ru atom bonded to one O and nine Ru, for the third molecule that was tried", "bonds_to_form": ["H198–O170"], "bonds_to_break": ["H197–H198"], "pairs_that_the_search_drew_together": ["H197–Ru81"], "bonds_free_to_break_or_stay": ["O170–Ru81", "O171–Ru76"]}, "outcome": "One saddle was found on the path.", "values": [{"quantity": "barrier, from the bound molecule to the highest saddle", "eV": {"r²SCAN+rVV10": 0.75, "optB88-vdW": 0.68, "rev-vdW-DF2": 0.66, "RPBE": 0.56}, "agreement": "The slab's 3 methods with dispersion span 0.09 eV, or 12% of r²SCAN+rVV10's value."}, {"quantity": "energy of the highest saddle, from the reactants apart", "eV": {"r²SCAN+rVV10": 0.11, "optB88-vdW": 0.27, "rev-vdW-DF2": 0.19, "RPBE": 0.42}, "agreement": "The slab's 3 methods with dispersion agree on the sign, and span 0.16 eV, or 145% of r²SCAN+rVV10's value. RPBE, without dispersion, has the same sign as r²SCAN+rVV10."}, {"quantity": "reaction energy with all the products on the surface, from the reactants apart", "eV": {"r²SCAN+rVV10": -0.28, "optB88-vdW": -0.14, "rev-vdW-DF2": -0.24, "RPBE": -0.16}, "agreement": "The slab's 3 methods with dispersion agree on the sign, and span 0.14 eV, or 50% of r²SCAN+rVV10's value. RPBE, without dispersion, has the same sign as r²SCAN+rVV10."}, {"quantity": "reaction energy with the by-product in the gas, from the reactants apart", "eV": {"r²SCAN+rVV10": 0.9, "optB88-vdW": 0.96, "rev-vdW-DF2": 0.61, "RPBE": -1.63}, "agreement": "The slab's 3 methods with dispersion agree on the sign, and span 0.35 eV, or 39% of r²SCAN+rVV10's value. RPBE, without dispersion, has the opposite sign to r²SCAN+rVV10."}, {"quantity": "desorption energy of the by-product, which includes the surface's relaxation afterwards, with no barrier searched for", "eV": {"r²SCAN+rVV10": 1.19, "optB88-vdW": 1.1, "rev-vdW-DF2": 0.84, "RPBE": -1.46}, "agreement": "The slab's 3 methods with dispersion agree on the sign, and span 0.35 eV, or 29% of r²SCAN+rVV10's value. RPBE, without dispersion, has the opposite sign to r²SCAN+rVV10."}], "states": [{"state": "the path's start", "is": "a minimum", "energy_eV": -0.64, "lengths_Å": {"H198–O170": 2.79, "H197–H198": 0.89, "H197–Ru81": 3.37, "O170–Ru81": 2.13, "O171–Ru76": 2.11}, "bonded_neighbours_Å": {"Ru76": "O171 2.11, 9 Ru at 2.56 to 2.79", "Ru81": "O170 2.13, 9 Ru at 2.59 to 2.75", "O170": "C169 1.27, Ru81 2.13", "O171": "C169 1.27, Ru76 2.11", "H197": "H198 0.89, Ru85 1.73", "H198": "H197 0.89, Ru85 1.74"}, "bader_charges_e": {"Ru76": 0.22, "Ru81": 0.2, "O170": -1.22, "O171": -1.2, "H197": 0.0, "H198": -0.02, "sum over the atoms from the gas": -0.03}, "work_function_eV": 3.69, "dipole_e_Å": 1.24, "other_bonds_since_the_reactants": "Ru85–H197 and Ru85–H198 formed"}, {"state": "the saddle", "is": "a saddle", "energy_eV": 0.11, "lengths_Å": {"H198–O170": 1.26, "H197–H198": 1.09, "H197–Ru81": 3.3, "O170–Ru81": 2.61, "O171–Ru76": 2.12}, "angles_deg": {"H197–H198–O170": 155, "Ru81–O170–H198": 73}, "imaginary_wavenumber_per_cm": 1078, "bonded_neighbours_Å": {"Ru76": "O171 2.12, 9 Ru at 2.56 to 2.76", "Ru81": "9 Ru at 2.56 to 2.73", "O170": "C169 1.29", "O171": "C169 1.25, Ru76 2.12", "H197": "Ru85 1.68", "H198": "none"}, "bader_charges_e": {"Ru76": 0.2, "Ru81": 0.04, "O170": -1.2, "O171": -1.21, "H197": -0.26, "H198": 0.4}, "work_function_eV": 3.64, "dipole_e_Å": 1.27, "other_bonds_since_the_reactants": "Ru85–H197 formed"}, {"state": "the path's end", "is": "a minimum", "energy_eV": -0.28, "lengths_Å": {"H198–O170": 1.01, "H197–H198": 2.92, "H197–Ru81": 4.24, "O170–Ru81": 3.17, "O171–Ru76": 2.18}, "bonded_neighbours_Å": {"Ru76": "O171 2.18, 9 Ru at 2.59 to 2.73", "Ru81": "9 Ru at 2.55 to 2.71", "O170": "H198 1.01, C169 1.31", "O171": "C169 1.24, Ru76 2.18", "H197": "Ru85 1.85, Ru84 1.92, Ru89 1.94", "H198": "O170 1.01"}, "bader_charges_e": {"Ru76": 0.16, "Ru81": -0.08, "O170": -1.19, "O171": -1.23, "H197": -0.28, "H198": 0.54}, "work_function_eV": 3.6, "dipole_e_Å": 1.32, "other_bonds_since_the_reactants": "Ru84–H197, Ru85–H197 and Ru89–H197 formed"}, {"state": "the surface after the step", "is": "a minimum", "lengths_Å": {"H197–Ru81": 4.25}, "bonded_neighbours_Å": {"Ru76": "9 Ru at 2.55 to 2.71", "Ru81": "9 Ru at 2.56 to 2.67", "H197": "Ru85 1.89, Ru89 1.90, Ru84 1.91"}, "bader_charges_e": {"Ru76": -0.05, "Ru81": -0.08, "H197": -0.28}, "work_function_eV": 3.84, "dipole_e_Å": 1.12, "other_bonds_since_the_reactants": "Ru84–H197, Ru85–H197 and Ru89–H197 formed"}, {"state": "the leaving gas", "is": "a molecule of C₅H₁₀O₂", "lengths_Å": {"H198–O170": 0.97}, "bonded_neighbours_Å": {"O170": "H198 0.97, C169 1.36", "O171": "C169 1.20", "H198": "O170 0.97"}, "bader_charges_e": {"O170": -1.15, "O171": -1.23, "H198": 0.59}, "homo_lumo_gap_eV": {"r²SCAN+rVV10": 5.91}}], "vibrations_at_its_top": {"method": "r²SCAN+rVV10, harmonic, with imaginary wavenumbers written as negative", "moving_atoms": "C5H11O2", "zero_point_energy_less_the_reactants_eV": 0.04, "wavenumbers_per_cm": [3178, 3154, 3121, 3115, 3086, 3071, 3040, 3023, 2968, 1819, 1544, 1511, 1493, 1485, 1477, 1457, 1448, 1421, 1388, 1378, 1355, 1259, 1238, 1217, 1176, 1076, 1050, 1034, 971, 958, 950, 881, 807, 794, 761, 607, 551, 425, 409, 398, 378, 347, 315, 294, 274, 231, 198, 149, 134, 118, 112, 93, 84, -1088]}, "positions_Å": {"the saddle": "Ru76 12.12 0.75 12.31; Ru81 10.77 3.12 12.32; Ru85 13.50 3.14 12.33; C165 10.61 2.19 17.42; C166 10.47 1.18 16.29; C167 9.05 1.21 15.69; C168 10.73 -0.23 16.81; C169 11.35 1.52 15.11; O170 11.48 2.77 14.81; O171 11.81 0.59 14.41; H172 10.42 3.20 17.07; H173 11.62 2.16 17.84; H174 9.90 1.95 18.21; H175 8.34 0.89 16.45; H176 8.78 2.20 15.34; H177 8.96 0.50 14.86; H178 11.72 -0.32 17.24; H179 10.00 -0.46 17.59; H180 10.62 -0.97 16.01; H197 13.60 3.17 14.01; H198 12.53 2.95 14.14", "the surface after the step": "Ru76 12.11 0.78 12.29; Ru81 10.80 3.10 12.30; Ru84 16.18 3.10 12.30; Ru85 13.47 3.12 12.32; Ru89 14.80 5.44 12.31; H197 14.83 3.87 13.39"}}], "rates": {"about": "Rates are by transition-state theory, from each named method's energies on r²SCAN+rVV10's structures, with a value for each temperature. The spread is the range of the methods' logarithms. rev-vdW-DF2 and optB88-vdW are close kin, so their agreement shows little. Gases are ideal, with their translation, rigid rotation, symmetry number and spin. Calculated vibrations are r²SCAN+rVV10's harmonic ones, of the whole molecule and of the surface's light atoms that it engages. A small imaginary one counts as real, and any under 50 cm⁻¹ is raised to that. Every site is taken to cover 0.2 nm², to match the calculated one, to ignore its neighbours and to trap each molecule that strikes it while it's empty. Desorption follows from that by detailed balance. “At once” marks a constant over kT/h, about 10¹³ s⁻¹, where this theory fails and no spread is given. A reaction's rate is how fast an unreacted site is converted for good, if that were its only reaction. A layer's group that leaves as a molecule counts as lost only once it's in the gas. The rate includes the wait for a molecule, so it can't exceed the collisions, and methods that all reach that limit may still differ on the barrier. Tunnelling, other conformers and a weakly bound molecule's free gliding are left out, so the spread isn't the whole error. These are single steps on an ideal face, and not rates of growth.", "celsius": [150, 250, 350, 450], "gas_pressure_Pa": 10, "log10_collisions_with_a_site_per_second": [5.3, 5.2, 5.2, 5.1], "the_whole_molecule": {"vibrations": "calculated", "entropy_of_adsorption_J_per_mol_K_at_250_C_and_1_bar": -114, "desorption": {"log10_prefactor_per_second_at_250_C": 14.9, "arrhenius_activation_energy_eV_at_250_C": {"r²SCAN+rVV10": 0.57, "rev-vdW-DF2": 0.41, "optB88-vdW": 0.34}, "log10_rate_constant_per_second": {"r²SCAN+rVV10": [8.1, 9.4, 10.3, 10.9], "rev-vdW-DF2": [10.1, 11.0, 11.6, 12.1], "optB88-vdW": [10.8, 11.6, 12.2, 12.5], "spread": [2.7, 2.2, 1.9, 1.6]}}, "log10_share_of_sites_taken_if_it_did_not_react": {"r²SCAN+rVV10": [-2.9, -4.2, -5.1, -5.8], "rev-vdW-DF2": [-4.8, -5.8, -6.5, -6.9], "optB88-vdW": [-5.6, -6.4, -7.0, -7.4], "spread": [2.7, 2.2, 1.9, 1.6]}}, "reactions": [{"equation": "C₅H₉O₂* + H₂ → tBuCOOH + H*", "vibrations": "calculated", "over_its_transition_state_from_the_bound_molecule": {"log10_prefactor_per_second_at_250_C": 12.8, "arrhenius_activation_energy_eV_at_250_C": {"r²SCAN+rVV10": 0.68, "rev-vdW-DF2": 0.6, "optB88-vdW": 0.62}, "log10_rate_constant_per_second": {"r²SCAN+rVV10": [4.6, 6.2, 7.2, 8.0], "rev-vdW-DF2": [5.6, 7.0, 7.9, 8.6], "optB88-vdW": [5.4, 6.8, 7.7, 8.4], "spread": [1.0, 0.8, 0.7, 0.6]}}, "log10_reverse_rate_constant_per_second": {"r²SCAN+rVV10": [9.4, 10.1, 10.6, 10.9], "rev-vdW-DF2": [9.0, 9.8, 10.3, 10.7], "optB88-vdW": [9.2, 9.9, 10.4, 10.8], "spread": [0.4, 0.3, 0.3, 0.2]}, "desorption_of_its_by_product": {"log10_prefactor_per_second_at_250_C": 18.9, "arrhenius_activation_energy_eV_at_250_C": {"r²SCAN+rVV10": 1.13, "rev-vdW-DF2": 0.78, "optB88-vdW": 1.03}, "log10_rate_constant_per_second": {"r²SCAN+rVV10": [5.5, 8.1, 9.8, 11.0], "rev-vdW-DF2": [9.6, 11.4, 12.6, "at once"], "optB88-vdW": [6.6, 8.9, 10.5, 11.6], "spread": [4.1, 3.3, 2.8, null]}}, "log10_chance_that_a_colliding_molecule_reacts_before_it_leaves": {"r²SCAN+rVV10": [-7.4, -5.3, -3.9, -3.2], "rev-vdW-DF2": [-4.6, -4.0, -3.7, -3.5], "optB88-vdW": [-8.1, -5.9, -4.7, -4.1], "spread": [3.5, 1.9, 1.0, 0.9]}, "log10_rate_per_site_per_second": {"r²SCAN+rVV10": [-2.2, -0.1, 1.3, 2.0], "rev-vdW-DF2": [0.7, 1.2, 1.4, 1.6], "optB88-vdW": [-2.8, -0.6, 0.5, 1.0], "spread": [3.5, 1.8, 0.9, 1.0]}}]}, "notes_on_the_results": {"doubts": ["The layer is crowded, in that its weakest molecule gains 0.6 eV less than a lone one in r²SCAN+rVV10. Any one molecule's loss can relieve that, so a fast loss may only thin the layer.", "The bound molecule has a bond far longer than in the gas (H–H, by 20%), so it's only loosely called whole."]}, "run_times": ["r²SCAN+rVV10 relaxation, with the learned potential PET-MAD choosing the steps, 6 runs (181 to 198 atoms): 303 to 692 s each on 16 vCPUs (AMD EPYC, Intel Xeon).", "r²SCAN+rVV10 single point, with a search for lower electronic states, 9 runs (181 to 198 atoms): 1,731 to 6,659 s each on 16 vCPUs (AMD EPYC, Intel Xeon).", "r²SCAN+rVV10 relaxation of a molecule in the DFT code, with the learned potential PET-MAD choosing the steps, 2 runs (2 to 17 atoms): 13 to 61 s each on 8 vCPUs (AMD EPYC, Intel Xeon).", "r²SCAN+rVV10 single point of a molecule in the DFT code, with a search for lower electronic states, 2 runs (2 to 17 atoms): 18 to 61 s each on 8 vCPUs (AMD EPYC, Intel Xeon).", "search for the step's paths with the learned potential PET-MAD and D3(BJ) (198 atoms): 5,386 s on 32 vCPUs (Intel Xeon).", "r²SCAN+rVV10 search for saddles and their ends in the DFT code, with the learned potential PET-MAD choosing the steps (198 atoms): 12,286 s on 16 vCPUs (Intel Xeon).", "anneals by molecular dynamics, and relaxations with a learned potential, and not DFT (181 atoms): 73 s on one shared H100.", "rev-vdW-DF2 single point of a molecule in the DFT code, with a search for lower electronic states, 2 runs (2 to 17 atoms): 10 to 74 s each on 8 vCPUs (AMD EPYC, Intel Xeon).", "optB88-vdW single point of a molecule in the DFT code, with a search for lower electronic states, 2 runs (2 to 17 atoms): 10 to 89 s each on 8 vCPUs (AMD EPYC, Intel Xeon).", "RPBE single point of a molecule in the DFT code, with a search for lower electronic states, 2 runs (2 to 17 atoms): 6 to 42 s each on 8 vCPUs (AMD EPYC, Intel Xeon).", "rev-vdW-DF2 single point, with a search for lower electronic states (196 atoms): 1,478 s on 16 vCPUs (Intel Xeon).", "optB88-vdW single point, with a search for lower electronic states (196 atoms): 809 s on 16 vCPUs (AMD EPYC).", "RPBE single point, with a search for lower electronic states (196 atoms): 2,136 s on 16 vCPUs (Intel Xeon).", "rev-vdW-DF2 single points on 4 structures in the DFT code, with a search for lower electronic states (198 atoms): 4,730 s on 16 vCPUs (Intel Xeon).", "optB88-vdW single points on 4 structures in the DFT code, with a search for lower electronic states (198 atoms): 6,730 s on 16 vCPUs (Intel Xeon).", "RPBE single points on 4 structures in the DFT code, with a search for lower electronic states (198 atoms): 6,265 s on 16 vCPUs (Intel Xeon).", "r²SCAN+rVV10 force constants by finite differences in the DFT code, 8 runs (181 to 198 atoms): 1,323 to 15,809 s each on 16 vCPUs (AMD EPYC, Intel Xeon).", "r²SCAN+rVV10 force constants by finite differences in the DFT code, 2 runs (2 to 17 atoms): 25 to 1,548 s each on 8 vCPUs (AMD EPYC, Intel Xeon)."]}